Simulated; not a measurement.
{"material": "amorphous Hf₅₀Si₃₇La₁₃ oxynitride with 13% N", "family": "amorphous high-κ oxides", "design": {"base": "Hf", "second": "La", "second_percent": 13, "third": "Si", "third_percent": 37, "fourth": null, "fourth_percent": 0, "nitrogen": 13}, "nominal_atomic_percent": {"Hf": 17.75, "La": 4.62, "N": 8.39, "O": 56.12, "Si": 13.14}, "method": "One cell of this glass, which learned potentials quenched from the melt and DFT then relaxed. One cell's values scatter about the glass's. Springs kept the hot anions from pairing. So fast a quench leaves more disorder than a real glass has, and the composition may really crystallise or unmix. VASP then calculated the cells in r²SCAN+rVV10 at one k-point, without spin. A cell counts as relaxed if no force is over 0.15 eV/Å. A learned potential proposes how the ions follow a strain or a field, and directions in which it slides are pinned. That can leave one cell's modulus a fifth too high. The moduli are Voigt's averages, an upper bound. Neighbours are counted within 1.32 times the cation's usual distance to its three nearest anions, and their means are over the cations. The mean bond length averages each kind of bond's median. The formation energy is from the elements' crystals and molecules, whose runs had their own cutoff and k-meshes, with no correction. The electrons' responses are plain r²SCAN's. The spectrum is of independent electrons on a finer mesh, with the empty bands raised by HSE06's shift. Tauc's line is fitted where α is 30,000 to 200,000 per cm, and no gap is given where it ends well below the cells' lowest transitions. The index is at 633 nm, from ε∞ in a finite field, with that spectrum's dispersion.", "check_against_measurements": {"summary": "Against measurements on dense films and bulk glasses of oxides and oxynitrides, this method's mean error, and its root-mean-square error in a change, were: density 1% low and 5% (45 cases); Young's modulus 18% low and 21% (29 cases); index 1% high and 3% (34 cases); dielectric constant κ 3% low and 37% (76 cases); Tauc gap 13% low and 23% (31 cases, and 1 with no value). Over amorphous materials of all sorts, they were 1% high and 2% for 50 bond lengths, and 1% high and 13% for 53 coordination numbers. No formation energy or thermal conductivity was compared.", "properties": {"density": {"bar": "met", "least_change_taken_as_resolved": "12%"}, "Young's modulus": {"bar": "missed, with an error in a change of 21% (23% among films), against a bar of 11% and 64% for predicting no change", "least_change_taken_as_resolved": "26%"}, "refractive index": {"bar": "missed, with an error in a change of 4.1% among films, against a bar of 3.5% and 19% for predicting no change", "least_change_taken_as_resolved": "7%"}, "dielectric constant κ": {"bar": "missed, with an error in a change of 37% (45% among films), against a bar of 15% and 90% for predicting no change", "least_change_taken_as_resolved": "57%"}, "Tauc gap": {"bar": "missed, with an error in a change of 23%, against a bar of 9% and 39% for predicting no change", "least_change_taken_as_resolved": "26%"}, "mean bond length": {"bar": "missed, with an error in a change of 2.7% among films, against a bar of 2% and 22% for predicting no change", "least_change_taken_as_resolved": "4%"}, "mean coordination number": {"bar": "missed, with an error in a change of 13% (15% among films), against a bar of 10% and 69% for predicting no change", "least_change_taken_as_resolved": "17%"}}}, "atoms_in_the_cell": {"Hf": 18, "La": 5, "N": 9, "O": 56, "Si": 13}, "density_g_per_cm3": 6.54, "youngs_modulus_gpa": 117.379, "mean_coordination": 5.417, "mean_bond_length_angstrom": 2.048, "formation_energy_ev_per_atom": -3.163, "static_dielectric_constant": 14.202, "refractive_index": 1.963, "tauc_gap_ev": 4.35, "bulk_modulus_gpa": 98.116, "shear_modulus_gpa": 45.125, "electronic_dielectric_constant": 3.736, "hse06_gap_between_levels_at_gamma_ev": 4.32, "failures": [], "structure_from_the_learned_potential": {"cubic_cell_side_angstrom": 11.021, "positions_angstrom": {"Hf": [[6.011, 0.63, 1.144], [7.66, 9.122, 10.938], [3.493, 1.402, 10.136], [1.514, 9.352, 0.667], [1.859, 9.518, 3.898], [5.285, 10.193, 8.578], [10.765, 2.809, 7.955], [9.858, 10.887, 1.546], [7.926, 2.214, 3.247], [4.701, 8.746, 2.504], [0.748, 0.034, 9.301], [8.623, 2.03, 10.39], [8.019, 9.0, 3.308], [3.662, 4.533, 4.202], [0.184, 3.626, 0.499], [0.035, 3.57, 4.705], [9.735, 6.873, 1.206], [10.229, 8.147, 9.309]], "La": [[3.221, 2.356, 6.772], [5.2, 6.874, 7.113], [9.56, 6.524, 6.373], [5.883, 4.256, 0.88], [2.707, 6.295, 1.264]], "N": [[9.678, 3.772, 6.456], [9.039, 8.907, 1.53], [2.199, 10.973, 10.698], [9.716, 1.019, 8.728], [2.68, 8.726, 2.204], [8.526, 7.188, 10.389], [9.032, 8.488, 4.892], [3.803, 4.258, 2.113], [6.068, 5.555, 9.413]], "O": [[10.675, 10.198, 10.768], [0.617, 1.876, 6.264], [10.98, 5.615, 4.677], [3.12, 1.739, 2.785], [7.998, 0.125, 0.149], [0.363, 6.878, 2.416], [1.215, 9.066, 8.812], [4.368, 2.672, 4.726], [6.933, 3.981, 7.268], [5.979, 1.745, 2.998], [6.309, 8.311, 9.529], [4.648, 5.565, 5.522], [10.165, 1.802, 0.813], [10.064, 3.407, 9.754], [4.832, 0.343, 5.043], [1.997, 3.787, 5.082], [7.522, 2.3, 1.172], [3.779, 9.003, 4.614], [2.045, 0.359, 4.745], [10.915, 10.382, 5.33], [3.827, 8.678, 8.231], [6.348, 9.429, 1.417], [1.231, 4.252, 7.9], [8.726, 9.555, 9.105], [2.371, 6.59, 8.506], [3.945, 0.591, 8.226], [1.275, 5.083, 10.448], [6.133, 9.082, 4.087], [2.435, 6.112, 3.685], [2.253, 2.684, 0.337], [0.211, 7.721, 0.008], [7.627, 2.472, 5.182], [4.89, 6.931, 1.803], [4.633, 10.911, 2.541], [0.529, 10.242, 2.385], [6.925, 4.246, 2.931], [9.296, 3.894, 3.466], [10.249, 8.654, 7.25], [10.799, 6.345, 8.553], [4.646, 3.318, 8.545], [1.566, 1.772, 8.762], [7.838, 5.197, 5.167], [5.049, 10.858, 10.483], [1.147, 3.619, 2.356], [7.644, 6.908, 7.74], [7.078, 3.099, 9.728], [0.986, 7.995, 4.781], [8.353, 6.561, 2.864], [8.376, 0.11, 3.026], [4.875, 2.139, 0.416], [9.836, 4.907, 0.996], [2.838, 8.096, 10.623], [10.678, 1.659, 3.954], [5.639, 9.365, 6.636], [8.677, 10.643, 6.609], [6.981, 0.293, 8.474]], "Si": [[7.192, 6.841, 9.316], [1.166, 5.519, 8.887], [8.006, 3.744, 6.083], [9.68, 9.529, 5.991], [4.505, 1.304, 3.664], [2.577, 8.132, 9.043], [0.936, 6.643, 3.903], [5.107, 9.783, 5.188], [0.523, 0.813, 5.032], [8.137, 5.099, 3.536], [6.138, 3.975, 8.709], [8.521, 10.93, 8.196], [2.669, 3.008, 1.904]]}}, "structure_relaxed_by_dft": {"cubic_cell_side_angstrom": 11.037, "positions_angstrom": {"Hf": [[5.912, 0.67, 1.089], [7.814, 9.306, 0.006], [3.309, 1.187, 10.187], [1.349, 9.264, 0.793], [1.918, 9.397, 3.999], [5.278, 10.184, 8.626], [10.835, 2.758, 7.945], [10.08, 0.145, 1.911], [7.717, 2.293, 3.264], [4.734, 8.721, 2.495], [0.507, 10.935, 9.4], [8.588, 2.142, 10.467], [7.993, 9.258, 3.318], [3.664, 4.478, 4.184], [0.16, 3.691, 0.482], [0.089, 3.483, 4.536], [9.7, 7.007, 1.252], [10.039, 7.856, 9.124]], "La": [[3.276, 2.427, 6.865], [4.784, 6.775, 7.276], [9.729, 6.531, 6.161], [5.815, 4.259, 0.852], [2.749, 6.266, 1.246]], "N": [[9.858, 3.739, 6.333], [9.132, 9.127, 1.631], [2.129, 10.717, 10.638], [9.643, 1.145, 8.762], [2.716, 8.69, 2.243], [8.435, 7.263, 10.604], [9.039, 8.578, 4.825], [3.764, 4.165, 2.076], [6.125, 5.767, 9.233]], "O": [[10.702, 10.598, 0.118], [0.65, 1.84, 6.203], [10.955, 5.515, 4.376], [3.026, 1.658, 2.784], [7.819, 0.293, 0.047], [0.472, 7.063, 2.306], [1.018, 8.983, 8.823], [4.27, 2.579, 4.741], [7.318, 4.107, 7.369], [5.819, 1.766, 2.967], [6.444, 8.49, 9.477], [4.603, 5.541, 5.533], [10.015, 2.013, 0.974], [10.137, 3.437, 9.759], [4.886, 0.239, 5.037], [1.982, 3.809, 5.075], [7.377, 2.401, 1.176], [3.789, 8.885, 4.688], [2.196, 0.252, 4.792], [0.021, 10.331, 5.372], [3.703, 8.78, 8.36], [6.419, 9.465, 1.451], [1.446, 4.094, 7.967], [9.068, 9.695, 9.208], [2.428, 6.601, 8.47], [4.029, 0.709, 8.294], [1.37, 5.093, 10.445], [6.12, 9.019, 4.106], [2.45, 6.046, 3.626], [2.107, 2.557, 0.359], [11.023, 7.869, 10.932], [7.588, 2.518, 5.231], [4.926, 6.911, 1.725], [4.601, 10.869, 2.533], [0.642, 10.231, 2.572], [6.826, 4.324, 2.965], [9.219, 3.808, 3.399], [10.294, 8.57, 7.155], [10.924, 6.158, 8.425], [4.798, 3.684, 8.193], [1.461, 1.56, 8.79], [7.943, 5.204, 5.148], [4.947, 10.772, 10.538], [1.107, 3.597, 2.385], [8.284, 7.063, 8.063], [7.036, 3.263, 9.786], [0.967, 7.837, 4.831], [8.404, 6.544, 2.856], [8.343, 0.277, 3.126], [4.756, 2.115, 0.319], [9.94, 5.049, 1.006], [2.636, 7.996, 10.677], [10.875, 1.481, 3.815], [5.571, 9.241, 6.705], [8.817, 10.674, 6.65], [7.003, 0.164, 8.45]], "Si": [[7.266, 7.009, 9.362], [1.285, 5.433, 8.855], [8.176, 3.765, 6.062], [9.744, 9.531, 5.968], [4.405, 1.202, 3.691], [2.426, 8.175, 9.102], [0.953, 6.603, 3.787], [5.112, 9.688, 5.238], [0.671, 0.732, 5.024], [8.141, 5.096, 3.502], [6.288, 4.164, 8.625], [8.575, 10.97, 8.226], [2.605, 2.931, 1.894]]}}, "run_times": ["melt and quench on the learned potential PET-MAD-S 1.6 (with VASP's single points, to correct its pressure), 6 runs (96 to 104 atoms): 10,088 to 12,034 s each on 4 vCPUs (AMD EPYC).", "r²SCAN+rVV10 relaxation in VASP, 6 runs (96 to 104 atoms): 587 to 8,199 s each on 16 vCPUs (AMD EPYC, Intel Xeon).", "r²SCAN response to a field in VASP, 4 runs (96 to 104 atoms): 1,869 to 2,822 s each on 16 vCPUs (AMD EPYC).", "r²SCAN+rVV10 force constants in VASP, 4 runs (96 to 104 atoms): 515 to 1,777 s each on 16 vCPUs (AMD EPYC, Intel Xeon).", "r²SCAN+rVV10 elastic constants in VASP, 6 runs (96 to 104 atoms): 830 to 3,437 s each on 16 vCPUs (AMD EPYC, Intel Xeon).", "HSE06 levels in VASP, 4 runs (96 to 104 atoms): 299 to 462 s each on 16 vCPUs (AMD EPYC).", "r²SCAN optical spectrum in VASP, 4 runs (96 to 104 atoms): 870 to 1,578 s each on 16 vCPUs (AMD EPYC)."]}